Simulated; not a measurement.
{"formula": "CaPt4Si12", "space_group": "Im-3", "property": "orbital make-up of the electronic states", "method": {"name": "r²SCAN, with Löwdin's projections of the states", "program": "our DFT code", "known_error": "In our tests on 61 crystals, our DFT code and VASP agreed within 0.05 eV on a centre and 1 point on a share nine times in ten, but another choice of orbitals often changes a share by 10 to 60% of itself, and typically moves a centre by 0.1 eV, or by 0.3 for an early metal's d and 0.7 for a metal's p."}, "notes": ["Our DFT code projects the states on free atoms' orbitals, made orthogonal by Löwdin's method, and our own script averages over energy, so counts and shares are approximate.", "A shell's centre is the mean energy of the middle 80% of its filled states, over all its element's atoms, and its marks are the means around their 10% and 90% points. Its count includes its share of the bonds, so a formally empty shell has one too.", "Energies are from the Fermi level, and states are counted down to −12 eV, or −17 for Si 3p. A shell may have gaps between its marks, so its centre is a mean and needn't be a level. Weight in a distant band can pull a mark far out, and the centre too.", "Densities of states are of both spins, and are converged to about 5%, except beside narrow peaks and in dips. Those at the Fermi level are averaged over about 0.1 eV, so beside a steep edge they take in its tail.", "The rest of the states lies in shells that aren't named, such as most elements' outer s, or in no orbital, as between the atoms. Most metals' empty p shells aren't projected on, so their neighbours' counts and shares take in part of that weight.", "The empty d shell of Ca is projected on for the shares, and not for the counts.", "The d shell of Ca is wide enough to take in part of the neighbours' states, so its weight at the Fermi level can be too high.", "These states are calculated without spin–orbit coupling, which would split Pt 5d."], "structure": {"cell": {"a": 8.366}, "sites": [["Ca", "2a", 0, 0, 0], ["Pt", "8c", 0.25, 0.25, 0.25], ["Si", "24g", 0, 0.1474, 0.3571]], "relaxed_in": "r²SCAN", "starting_structure": "a calculated one from the Alexandria database"}, "values": {"filled_shells": {"Pt 5d": {"electrons_per_atom": 8.9, "centre_eV": -4.3, "lower_mark_eV": -6.5, "upper_mark_eV": -2.3}, "Si 3p": {"electrons_per_atom": 2.7, "centre_eV": -3.47, "lower_mark_eV": -8.3, "upper_mark_eV": -0.5}}, "states_at_the_fermi_level_per_eV_per_atom": 0.51, "mean_states_per_eV_per_atom_in_ranges_from_the_fermi_level": {"−1.5 to 0 eV": 0.52, "−0.3 to 0 eV": 0.5, "0 to 0.3 eV": 0.49, "0 to 1.5 eV": 0.23}, "shares_at_the_fermi_level_percent": {"Si 3p": 78, "Pt 5d": 6, "Ca 3d": 3, "the rest": 13}, "states_at_the_fermi_level_per_eV_per_atom_of_its_element": {"Ca 3d": 0.24, "Pt 5d": 0.14, "Si 3p": 0.57}}, "ground_state": {"method": "r²SCAN", "program": "our DFT code", "energy_above_hull_meV_per_atom": 95, "magnetic_order": "none"}, "notes_on_the_results": {"notes": ["Within 1.5 eV of the Fermi level the density of states, per eV and atom and averaged over about 0.1 eV, is highest (0.63) at −1.25 eV. It stays above half of that from −2.63 to +0.47 eV, which reaches beyond those 1.5 eV. Within 1.5 eV of the Fermi level it is lowest (0.016) at the upper end of that range."]}, "run_times": {"this_property": ["Our DFT code, r²SCAN single point with density of states, 2 runs (17 atoms, 6×6×6 k-mesh, 11×11×11 k-mesh for the density of states): 13 to 14 s each on 16 vCPUs (AMD EPYC).", "Of these, the runs added for the analysis of the shells (methods run: r²SCAN) used 3.7 vCPU-minutes.", "Of these, the runs added for the analysis of the Fermi level (methods run: r²SCAN) used 3.5 vCPU-minutes.", "A calculation may also rest on runs that weren't added for it."]}}